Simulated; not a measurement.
{"formula": "RbNpVCl6", "space_group": "P-31c", "property": "magnetic ground state among collinear orders", "method": {"name": "r²SCAN+U+rVV10 (U = 1 eV on V)", "program": "dft", "known_error": "On oxides and halides with a U in our tests, it told rightly whether a magnet has a net moment or is an antiferromagnet in 158 of 184, missed measured ordered moments by 0.3 μB on average, and gave an order to 10 of 11 that really have none."}, "notes": ["The moments are spins alone, and a site's is that within a sphere whose radius is about 0.4 of its atom's shortest bond.", "The values with spin–orbit coupling rest on a further run, with no atom moved and the spins started along c. All the others leave it out. A small change in an actinide's spin doesn't show that the coupling matters little.", "A partly filled 5f shell has several states in r²SCAN, and a calculation can end in one that is up to 0.1 eV per atom above the lowest, with another gap and another ranking of the magnetic orders.", "The moments on neptunium are the spins alone, without the orbital moment, which opposes the spin and is usually as large or larger. The real moments on neptunium, and their order, may be quite different, or they may vanish.", "r²SCAN puts the filled 5f levels of neptunium too high and the empty ones too low, so the real gap may be much wider than r²SCAN's, as it was by 1.5 to 2 eV in our tests of three dioxides.", "With spin–orbit coupling a gap in r²SCAN+U+rVV10 is usually too narrow, so it needn't be nearer the real one than the gap without."], "caution": "Some of these results are doubtful; see the notes after them.", "structure": {"cell": {"a": 6.785, "c": 14.19}, "sites": [["Rb", "2b", 0, 0, 0], ["Np", "2c", "1/3", "2/3", 0.25], ["V", "2d", "2/3", "1/3", 0.25], ["Cl", "12i", 0.0271, 0.3782, 0.6455]], "relaxed_in": "r²SCAN+U+rVV10 (U = 1 eV on V)", "starting_structure": "a calculated one from the Alexandria database"}, "values": {"magnetic_order": "antiferromagnetic", "kind_of_order_is_decided_in_this_method": false, "net_moment_μB_per_formula_unit": 0.0, "site_moments_μB": {"Np": [3.68, -3.68], "V": [2.49, -2.49]}, "with_spin_orbit": {"sizes_of_spin_moments_μB": {"Np": 3.55, "V": 2.49}}, "without_it_on_the_same_k_points": {"sizes_of_spin_moments_μB": {"Np": 3.68, "V": 2.49}}, "list_of_orders": [{"order": "spins opposed in 2/3 of the Np–V pairs at 3.97 Å and none at 6.91 Å", "energy_meV_per_magnetic_atom": -304}, {"order": "the ground state's order (spins opposed in 2/3 of the Np–V pairs at 3.97 Å and half at 6.91 Å)", "energy_meV_per_magnetic_atom": -304}, {"order": "spins opposed in 2/3 of the Np–V pairs at 3.97 Å and all at 6.91 Å", "energy_meV_per_magnetic_atom": -304}, {"order": "spins opposed in 1/3 of the Np–V pairs at 3.97 Å and half at 6.91 Å", "energy_meV_per_magnetic_atom": -301}, {"order": "spins opposed in all of the Np–V pairs at 3.97 Å and none at 6.91 Å", "energy_meV_per_magnetic_atom": -278}, {"order": "Np opposed to V (spins opposed in all of the Np–V pairs at 3.97 Å and all at 6.91 Å)", "energy_meV_per_magnetic_atom": -278}, {"order": "parallel spins", "energy_meV_per_magnetic_atom": 0}]}, "ground_state": {"method": "r²SCAN+U+rVV10", "program": "dft", "energy_above_hull_meV_per_atom": 82}, "notes_on_the_results": {"notes": ["By their coarse meshes of k-points, the list's energies can be several meV off.", "The magnetic order is undecided, since the states that were compared may fill their orbitals differently. The values are for the one that ends lowest. Spins are opposed in 2/3 of the Np–V pairs at 3.92 Å.", "This is the lowest state found from 13 collinear starts. The list's distances and energies, per Np or V atom, are from rougher runs with fewer k-points, on the structure relaxed from parallel spins. With the two compared states relaxed and with the full k-points, this state lies 52 meV per Np or V atom below parallel spins. The list leaves out further states, from −278 up.", "Started afresh as the opposed orders were, parallel spins lie at −298 meV per Np or V atom too, with another filling of the orbitals. So the differences from parallel spins in the list aren't couplings of the spins, and the order is in doubt.", "In its magnetic order, a distortion strains the crystal by up to 1.4% and shifts atoms by up to 0.07 Å, which is averaged out in the structure that is given.", "The ground state's band edges weren't searched for again with spin–orbit coupling, so its gap with that may be too wide."]}}